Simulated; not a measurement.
{"formula": "NdEr3S6", "space_group": "P2_1/m", "property": "electric field gradients and quadrupole couplings", "method": {"name": "r²SCAN", "program": "our DFT code", "known_error": "In our tests on 74 crystals, 83 quadrupole couplings of various elements lay typically 10% from the measured ones, and within 25% four times in five, though small ones can be far off."}, "notes": ["The gradients are for atoms at rest. Vzz is the tensor's principal value of largest size. A coupling is the size of eQVzz/h, for the isotope's tabulated quadrupole moment Q (Stone, IAEA, INDC(NDS)-0833, 2021). A site's number counts its element's sites in the structure's order.", "Any hyperfine field from the 4f moments of Nd and Er is left out.", "The remaining notes are on the crystal's structure and ground state.", "Nd and Er are calculated as trivalent, with their 4f electrons held in the core, so those moments and levels are left out. Their PAW files are pslibrary's, regenerated with an added f projector that was set by agreement with VASP.", "The gap in r²SCAN is typically 20 to 30% too narrow, by our tests."], "caution": "Some of these results are doubtful; see the notes after them.", "values": {"sites": {"Nd": {"Vzz_1e21_V_per_m2": null}, "Er1": {"Vzz_1e21_V_per_m2": null}, "Er2": {"Vzz_1e21_V_per_m2": null}, "Er3": {"Vzz_1e21_V_per_m2": null}, "S1": {"Vzz_1e21_V_per_m2": -3.02, "asymmetry": 0.09, "Vzz_axis": "towards a neighbouring Nd", "isotope": "33S", "quadrupole_coupling_size_MHz": 5.07, "highest_NQR_line_MHz": 2.54}, "S2": {"Vzz_1e21_V_per_m2": 0.68, "asymmetry": 0.94, "Vzz_axis": "at 58° to its shortest bond (to Er)", "isotope": "33S", "quadrupole_coupling_size_MHz": 1.15, "highest_NQR_line_MHz": 0.651}, "S3": {"Vzz_1e21_V_per_m2": 1.04, "asymmetry": 0.26, "Vzz_axis": "at 82° to its shortest bond (to Er)", "isotope": "33S", "quadrupole_coupling_size_MHz": 1.74, "highest_NQR_line_MHz": 0.882}, "S4": {"Vzz_1e21_V_per_m2": -2.42, "asymmetry": 0.33, "Vzz_axis": "along c (towards a neighbouring Er)", "isotope": "33S", "quadrupole_coupling_size_MHz": 4.07, "highest_NQR_line_MHz": 2.07}, "S5": {"Vzz_1e21_V_per_m2": -1.62, "asymmetry": 0.91, "Vzz_axis": "along b", "isotope": "33S", "quadrupole_coupling_size_MHz": 2.72, "highest_NQR_line_MHz": 1.54}, "S6": {"Vzz_1e21_V_per_m2": -3.58, "asymmetry": 0.1, "Vzz_axis": "towards a neighbouring Er", "isotope": "33S", "quadrupole_coupling_size_MHz": 6.0, "highest_NQR_line_MHz": 3.01}}}, "structure": {"cell": {"a": 10.992, "b": 3.952, "c": 11.262, "beta": 108.85}, "sites": [["Nd", "2e", 0.0492, 0.25, 0.1952], ["Er", "2e", 0.1614, 0.25, 0.5868], ["Er", "2e", 0.4412, 0.25, 0.3328], ["Er", "2e", 0.6801, 0.25, 0.0019], ["S", "2e", 0.1186, 0.25, 0.9635], ["S", "2e", 0.3944, 0.25, 0.5584], ["S", "2e", 0.4777, 0.25, 0.1117], ["S", "2e", 0.7343, 0.25, 0.7719], ["S", "2e", 0.8027, 0.25, 0.2513], ["S", "2e", 0.9182, 0.25, 0.5932]], "relaxed_in": "r²SCAN", "starting_structure": "a calculated one from the Materials Project"}, "ground_state": {"method": "r²SCAN", "program": "our DFT code", "energy_above_hull_meV_per_atom": 0, "magnetic_order_without_4f_moments": "none"}, "notes_on_the_results": {"notes": ["In 10²¹ V/m², Vzz comes out as −3.0 (asymmetry 0.62) at Nd, +5.6 (asymmetry 0.38) at Er1, +6.19 (asymmetry 0.83) at Er2 and −7.89 (asymmetry 0.17) at Er3. That isn't given as a value, since the 4f electrons are frozen as a round shell, which leaves out their own gradient.", "By Löwdin's projections, S1's p orbital along the axis of Vzz holds 1.64 electrons, and the two across it 1.58 each on average; S4's p orbital along the axis of Vzz holds 1.64 electrons, and the two across it 1.59 each on average; S6's p orbital along the axis of Vzz holds 1.65 electrons, and the two across it 1.58 each on average. These counts move charge from anions to cations, so they compare only between sites with like neighbours, and to about 0.03 electron. In our tests an imbalance of under 0.2 electron followed the gradient poorly.", "Where the asymmetry is near 1, Vzz's sign and axis say little."]}, "run_times": {"this_property": ["Our DFT code, r²SCAN single point with electric field gradients (20 atoms, 90 k-points): 10 s on 16 vCPUs (AMD EPYC).", "Our DFT code, r²SCAN single point (20 atoms, 90 k-points): 18 s on 16 vCPUs (AMD EPYC).", "Together these used 7.5 vCPU-minutes."]}}